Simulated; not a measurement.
{"formula": "Ra2HOAt", "space_group": "C2/m", "property": "electric field gradients and quadrupole couplings", "method": {"name": "r²SCAN+rVV10", "program": "dft", "known_error": "In our tests on 74 crystals, 83 quadrupole couplings of various elements lay typically 10% from the measured ones, and within 25% four times in five, though small ones can be far off."}, "notes": ["The gradients are for atoms at rest. Vzz is the tensor's principal value of largest size. A coupling is the size of eQVzz/h, for the isotope's tabulated quadrupole moment Q (Stone, IAEA, INDC(NDS)-0833, 2021). A site's number counts its element's sites in the structure's order.", "Spin–orbit coupling is left out, which can move the gradients at and beside At. In our tests it moved some heavy elements' by next to nothing, and Bi's in Bi₂Se₃ by over half.", "Our tests had no ²H. Where water or a CH₃, NH₃ or NH₄ group turns, a measured coupling is an average, and can be far smaller.", "The remaining notes are on the crystal's structure and ground state.", "Nearly all the compounds of At and Ra from which the hull is built are copies of like elements' compounds, so a missing competing phase is likelier than usual.", "Spin–orbit coupling, left out unless a result names it, is strong in At. In our r²SCAN tests it raised four astatides' formation energies by 0.2 eV per At atom, lowered KAtF₄'s by as much, and narrowed the astatides' gaps by up to 0.9 eV.", "The gap in r²SCAN+rVV10 is typically 20 to 30% too narrow, by our tests."], "structure": {"cell": {"a": 14.638, "b": 4.487, "c": 10.971, "beta": 119}, "sites": [["Ra", "4i", 0.0395, 0, 0.3044], ["Ra", "4i", 0.3508, 0, 0.9445], ["O", "4i", 0.4667, 0, 0.825], ["H", "4i", 0.1488, 0, 0.9265], ["At", "4i", 0.3307, 0, 0.3615]], "relaxed_in": "r²SCAN+rVV10", "starting_structure": "a guess, made by putting other elements into another crystal's structure, with its cell estimated from like compounds, by learned potentials and a fit to DFT's volumes"}, "values": {"sites": {"Ra1": {"Vzz_1e21_V_per_m2": -34.8, "asymmetry": 0.78}, "Ra2": {"Vzz_1e21_V_per_m2": 21.9, "asymmetry": 0.74}, "O": {"Vzz_1e21_V_per_m2": 1.24, "asymmetry": 0.75, "Vzz_axis": "along b", "isotope": "17O", "quadrupole_coupling_size_MHz": 0.766, "highest_NQR_line_MHz": 0.211}, "H": {"Vzz_1e21_V_per_m2": -0.073, "asymmetry": 0.54, "isotope": "2H", "quadrupole_coupling_size_MHz": 0.005, "highest_NQR_line_MHz": 0.0045}, "At": {"Vzz_1e21_V_per_m2": -10.6, "asymmetry": 0.67}}}, "ground_state": {"method": "r²SCAN+rVV10", "program": "dft", "energy_above_hull_meV_per_atom": 0, "magnetic_order": "none"}, "notes_on_the_results": {"notes": ["By Löwdin's projections, O's p orbital along the axis of Vzz holds 1.65 electrons, and the two across it 1.68 each on average. These counts move charge from anions to cations, so they compare only between sites with like neighbours, and to about 0.03 electron. In our tests an imbalance of under 0.2 electron followed the gradient poorly.", "We haven't compared a gradient at Ra1, Ra2 and At with measurement, so the known error doesn't cover it."]}, "run_times": {"this_property": ["r²SCAN+rVV10 single point with electric field gradients (10 atoms, 120 k-points): 53 s on 4 vCPUs (Intel Xeon).", "r²SCAN+rVV10 single point (10 atoms, 120 k-points): 55 s on 4 vCPUs (Intel Xeon).", "Together these used 7.2 vCPU-minutes."]}}